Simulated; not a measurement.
{"formula": "HfRhCu2", "space_group": "I4/mmm", "property": "optical response and colour of a metal", "method": {"name": "r²SCAN", "program": "dft", "known_error": "In our tests on 21 metals, its reflectance near 633 nm missed the measured one by 4 percentage points in the median, but by 19 to 28 in copper, TiN and AuAl₂, and in an earlier test by 38 in VN."}, "notes": ["The spectrum is that of independent particles, without local fields or spin–orbit coupling. The free electrons' damping isn't calculated, but taken as 0.1 eV. The transitions between bands are smeared by 0.1 eV, and their lifetimes, which would smooth peaks and dips, are left out.", "A reflectance is a flat surface's at normal incidence, and the colour is that of its mirror reflection in daylight. They and ε are means over polarisations. The film is free-standing and has that mean ε, and the sunlight is AM1.5G. The sphere is far smaller than the wavelength, and a value for a range is a mean over photon energy.", "r²SCAN puts the filled d bands of Cu too high, so any transitions from them begin too low, in a true metal by some tenths of an eV.", "The lowest plasmon is taken as the first energy at which ε₁ rises through zero with an ε₂ under 2, or under 5 if that zero is sharp. The strongest peak of energy loss can lie far higher. Over 8 eV ε₁ often grazes zero, so the plasmon can be many eV wide, and another zero could have counted. Its energy hasn't been tested against measurement."], "structure": {"cell": {"a": 3.721, "c": 8.217}, "sites": [["Hf", "2a", 0, 0, 0], ["Rh", "2b", 0, 0, 0.5], ["Cu", "4d", 0, 0.5, 0.25]], "relaxed_in": "r²SCAN", "starting_structure": "a calculated one from the Alexandria database"}, "values": {"unscreened_plasma_energy_of_free_electrons_eV": 4.91, "least_unscreened_plasma_energy_over_polarisations_eV": 4.15, "polarisation_of_plasmon_and_onset": "across c", "lowest_plasmon_eV": 14.04, "interband_onset_eV": null, "reflectance_percent": {"450 nm": 54, "550 nm": 50, "633 nm": 49, "650 nm": 48}, "permittivity_at_633_nm": {"ε1": 19, "ε2": 19}, "interband_ε2": {"0.5 eV": 20, "0.75 eV": 7.5, "1 eV": 5.0, "1.25 eV": 6.9, "1.5 eV": 9.8, "2 eV": 20, "3 eV": 25, "5 eV": 10}, "colour_CIELAB": {"L*": 76, "a*": 0, "b*": -3, "C*": 3}, "sunlight_absorbed_by_an_opaque_piece_percent": 50, "daylight_through_a_10_nm_film_percent": 19, "width_of_hyperbolic_range_eV": 0.0, "absorption_of_a_small_sphere_in_water_um2_per_um3": {"400 to 700 nm": 7.2, "700 to 1350 nm": 5.9}, "mean_interband_ε2_from_800_to_2500_nm": 8.5}, "ground_state": {"method": "r²SCAN", "program": "dft", "energy_above_hull_meV_per_atom": 0, "magnetic_order": "none"}, "notes_on_the_results": {"notes": ["The free electrons' plasma energy is 4.91 eV (5.2 across c and 4.2 along c). The plasmon is given for light polarised across c, where the crystal conducts best. That polarisation's ε₁ first rises through zero at 1.09 eV, but with an ε₂ of 7.2 that is too damped to count as a plasmon. The lowest zero that is sharp, or has little loss, is the plasmon at 14.04 eV.", "Up to 8 eV, the mean ε₂ of the transitions between bands has a local peak of 28 at 3.3 eV. For light polarised across c, the ε₂ of the transitions between bands is already over 1 at 0.3 eV, the lowest energy that is looked at, so no onset is given. A clear window, in which it stays under 1 just above the plasmon, is looked for only where the plasmon lies under 5 eV.", "At 633 nm, depending on the polarisation, it reflects 52% across c and 43% along c, a contrast of 9 points.", "Between 0.5 and 5 eV, a small sphere of it in water absorbs with its most prominent peak at 1.04 eV, where its cross-section for each volume is 13 μm² per μm³ and ε is −3.5 + 7.3i for the polarisation that absorbs most. By 5 eV that cross-section has risen further, to 50. The sphere's plasmon needs ε₁ near −3.5 and a small ε₂.", "From 0.92 eV to 1.09 eV, ε₁ is negative for one polarisation and positive for another, and that is the widest of several such stretches. But to count as hyperbolic it has to be larger in size than ε₂ in both, and no such range is 0.05 eV wide. Within that stretch it comes nearest at 1.03 eV, where ε is −4.3 + 7.4i across c and 4.0 + 7.0i along c."]}, "run_times": {"this_property": ["r²SCAN single point with independent-particle optics (4 atoms, 1,024 k-points, 71 bands, k·p interpolation between the k-points): 50 s on 4 vCPUs (AMD EPYC)."]}}